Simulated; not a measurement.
{"property": "adsorption energy", "adsorbate": "Co(CO)3(NO)", "adsorbate_name": "tricarbonyl(nitrosyl)cobalt", "adsorbate_formula": "C3CoNO4", "surface": "bare cubic TaN(100), distorted", "definition": "The energy of the slab with one adsorbate, less those of the relaxed clean slab and the free adsorbate, so that a negative one means binding. It has no zero-point, thermal or spin–orbit term.", "method": "Plane-wave PAW DFT, with a dipole correction and Gaussian smearing of 0.2 eV, extrapolated to none. r²SCAN+rVV10 relaxed the slabs at a cutoff of 570 eV with a Γ-centred 3×3 mesh. rev-vdW-DF2 and vdW-DF2 each relaxed the lowest structure and its references again, with no search of its own (so a looser form may be lower in it) and with the slab scaled to its own lattice, at 510 eV (570 for vdW-DF2). The free adsorbate is in a box, at Γ with 0.01 eV of smearing, relaxed from a conformer that the learned potential OrbMol chose. The DFT code's cutoffs are the middle of a smooth edge, and its single points have its search for lower electronic states. The slab's runs have no spin, and that with the adsorbate was tested for a magnetic state.", "slab": "The slab was cut from the bulk crystal, with 3 atomic layers. The lowest is held at the bulk's places. The best arrangements from annealing with the learned potential PET-MAD-S were at most 0.01 eV lower in DFT. Its cell has 48 Ta and 48 N, and one adsorbate on one side, which is 0.65 per nm².", "search": "The learned potential PET-MAD with D3 and another learned potential proposed poses from 240 starts and 48 further moves. DFT took a few steps in 10 trials, and went on to relax 4. The search was for the whole molecule, and didn't look for its reactions, whose products may lie much lower. Starts were put in contact, so a barrier may lie between the gas and a structure here.", "known_errors": "Against 5 measured energies of small molecules on RuO₂, IrO₂ and TiN, r²SCAN+rVV10 failed our check. It missed them by 0.47 eV on average (41% of their mean), mostly binding too strongly. The other methods' errors in the energies were 31% in rev-vdW-DF2, 17% in vdW-DF2 and 36% in RPBE. None of those adsorbates had Co. Against the RPA on its own structures, on Cu, Ru, Mo and TiN, r²SCAN+rVV10 bound molecules more strongly by 0.42 eV on average (44%, in 38 cases), and atoms and radicals by 0.45 eV (12%, in 17). rev-vdW-DF2 did so by 21% and 13%. In 70 random cases, two searches that were at least as thorough as this one differed by over 0.05 eV in five (by up to 1.2 eV, or about 50%), and in a sixth only one of them found a minimum with the molecule whole. So a lower structure is missed in a few per cent or more. In 25 cases, 1.3 to 2 times the area moved the energy by 0.02 eV on average (1%), and 0.19 at most. On ten metallic faces two more held layers moved CO's and O's energies by 0.06 eV on average (2%), and by 0.13 at most. ", "notes": ["Real cubic TaN has vacancies. This perfect, thin slab distorts, which lifts one top N in four and lowers the energy by about 0.17 eV for each top Ta. That pattern is this cell's, not a measured one, and an adsorbate can change it.", "The energies here count from a higher, metastable form."], "doubts": ["Some of these results are doubtful; see the notes after them."], "adsorption_energy_eV": {"r²SCAN+rVV10": -4.35, "rev-vdW-DF2": -3.65, "vdW-DF2": null}, "why_null": {"vdW-DF2": "It didn't keep this form in that functional. It is split into C3CoNO3 (bonded to the surface's Ta) and O (bonded to the surface's Ta). Within the adsorbate 1 N–O bond opened. Within the slab 2 Ta–N bonds opened and 1 Ta–N bond formed."}, "agreement": "The 2 functionals agree on the sign. They span 0.70 eV, or 16% of r²SCAN+rVV10's value.", "log10_of_the_desorption_rate_per_s": {"about": "Only an estimate, which takes the binding energy for the barrier. Its prefactor of 1e16 per second is assumed, and could be off by two or three powers of ten. Each 0.1 eV of error in the energy is about another, and r²SCAN+rVV10 mostly binds too strongly, so the true rate is probably higher, and may lie outside the range. A reaction may come first.", "150 °C": {"r²SCAN+rVV10": -36, "range_over_the_functionals": [-36, -27]}, "300 °C": {"r²SCAN+rVV10": -22, "range_over_the_functionals": [-22, -16]}}, "in_r²SCAN+rVV10": {"geometry": {"about": "A bond here is a distance within 0.4 Å of the sum of two covalent radii, or 0.3 Å with H.", "binding": "Its N is bonded to 1 Ta of the surface; 3 of its O are each bonded to 1 Ta of the surface; 2 of its C are each bonded to 1 Ta of the surface.", "bonds_to_the_surface": {"adsorbate N (which had bonds to 1 Co and 1 O) to surface Ta (which had 5 N among its neighbours)": {"ang": [1.93], "bond_index_ICOBI": [1.29]}, "adsorbate O (which had bonds to 1 N) to surface Ta (which had 5 N among its neighbours)": {"ang": [1.92], "bond_index_ICOBI": [1.0]}, "adsorbate C (which had bonds to 1 Co and 1 O) to surface Ta (which had 5 N among its neighbours)": {"ang": [2.2, 2.26], "bond_index_ICOBI": [0.73, 0.63]}, "adsorbate O (which had bonds to 1 C) to surface Ta (which had 5 N among its neighbours)": {"ang": [2.14, 2.18], "bond_index_ICOBI": [0.47, 0.39]}}, "height_of_its_lowest_C_over_the_outermost_N_ang": 1.97, "its_most_changed_bonds_free_and_adsorbed_ang": {"N–O": [[1.151, 1.473]], "Co–N": [[1.637, 1.931]], "C–O": [[1.141, 1.259], [1.141, 1.235], [1.141, 1.146]]}, "largest_move_in_the_slab_but_for_H_ang": {"N": 0.66}, "shortest_distance_to_its_periodic_images_ang": 7.18}, "parts_of_the_energy_eV": {"straining_the_slab": 4.14, "straining_the_adsorbate": 5.39, "joining_the_two_in_those_shapes": -13.88}, "rVV10's_term_within_the_whole_eV": -0.66, "bader_charges_e": {"net_on_the_adsorbate's_atoms": -2.7, "at_its_closest_bonds_before_and_after": {"adsorbate N (which had bonds to 1 Co and 1 O)": [0.13, -0.67], "adsorbate O (which had bonds to 1 N)": [-0.41, -0.75], "adsorbate C (which had bonds to 1 Co and 1 O)": [1.01, 0.32], "adsorbate O (which had bonds to 1 C)": [-1.18, -1.24]}}, "dipole_of_the_free_adsorbate_debye": 0.54, "work_function_clean_and_covered_eV": [3.35, 4.47], "d_band_centre_of_the_clean_site_from_the_fermi_level_eV": {"Ta": 0.56}, "other_relaxed_structures": [{"binding": "Its N is bonded to 1 Ta of the surface; 3 of its O are each bonded to 1 Ta of the surface; 1 of its C is bonded to 1 Ta of the surface.", "closest_bonds": ["adsorbate N (which had bonds to 1 Co and 1 O) to surface Ta (which had 5 N among its neighbours), 1.91 Å", "adsorbate O (which had bonds to 1 N) to surface Ta (which had 5 N among its neighbours), 1.99 Å"], "energy_from_the_same_zero_eV": -4.23}, {"binding": "Its N is bonded to 1 Ta of the surface; 3 of its O are each bonded to 1 Ta of the surface; its Co is bonded to 1 Ta of the surface; 1 of its C is bonded to 1 Ta of the surface.", "closest_bonds": ["adsorbate N (which had bonds to 1 Co and 1 O) to surface Ta (which had 5 N among its neighbours), 1.90 Å", "adsorbate O (which had bonds to 1 N) to surface Ta (which had 5 N among its neighbours), 2.02 Å"], "energy_from_the_same_zero_eV": -4.22}], "structure": {"about": "In Å, from the slab's nearest atom, with z along the outward normal.", "cell_ang": [[12.409, 0.0, 0.0], [0.0, 12.409, 0.0], [0.0, 0.0, 26.0]], "adsorbate": ["Co -1.83 2.96 2.43", "C -2.85 1.63 1.85", "O -3.02 0.40 1.86", "C -1.62 3.08 4.17", "O -1.50 3.14 5.31", "C -2.72 4.39 1.81", "O -2.95 5.63 1.86", "N -0.19 2.07 1.92", "O -0.08 0.61 1.82"], "nearest_atoms_of_the_slab": ["Ta 0.00 0.00 0.00", "Ta -0.15 3.05 0.26", "Ta -3.11 6.06 -0.22", "Ta -3.12 -0.06 -0.27", "Ta -3.13 3.05 0.12", "N -1.48 4.66 -0.30", "N -1.53 1.53 -0.35", "N 1.52 1.56 -0.27", "N -4.77 1.56 -0.21", "N -4.76 4.62 -0.19", "N -1.52 -1.55 0.06", "N -1.62 7.71 0.07", "N -4.70 -1.57 -0.09", "N 1.53 -1.53 -0.09", "N -4.72 7.77 -0.16", "N 1.50 4.65 -0.10", "Ta -0.01 6.32 -0.34"]}}, "as_the_other_functionals_relaxed_it": {"rev-vdW-DF2": {"lattice_longer_by_percent": 0.4, "bond_from_its_N_to_Ta_ang": 1.94}}, "orbital_levels_from_the_vacuum_eV": {"about": "An empty level within 1.2 eV of the vacuum is left out.", "r²SCAN+rVV10": {"free_adsorbate": {"highest_filled": -6.6, "lowest_empty": -3.25}}}, "notes_on_the_results": {"doubts": ["With the adsorbate, r²SCAN+rVV10 has a magnetic state about 0.05 eV lower, which wasn't taken.", "An atom of the slab more than 5 Å from the adsorbate moved by 0.6 Å, so the value may depend on the size of the cell."]}, "runs_below": "They are those on the slab with its adsorbate, and any that ran out of memory. The references' had like inputs, and are left out with their warnings. The first steps were stopped after six on purpose, which the DFT code can call a failure.", "run_times": ["run in the DFT code that needed more memory, 14 runs: 126 to 663 s each on 8 vCPUs (AMD EPYC, Intel Xeon).", "relaxations with a learned potential, and not DFT (105 atoms): 36 s on one shared H100.", "search for poses with the learned potential PET-MAD-S 1.6.0 and D3 (105 atoms): 759 s on 16 vCPUs (Intel Xeon).", "r²SCAN+rVV10 first steps from several poses in the DFT code, 3 runs (105 atoms): 1,393 to 2,186 s each on 16 vCPUs (Intel Xeon).", "r²SCAN+rVV10 relaxation, 4 runs (105 atoms): 554 to 2,971 s each on 16 vCPUs (AMD EPYC, Intel Xeon).", "r²SCAN+rVV10 single point (105 atoms): 5,962 s on 32 vCPUs (Intel Xeon).", "r²SCAN+rVV10 single point, 2 runs (105 atoms): 562 to 926 s each on 16 vCPUs (AMD EPYC, Intel Xeon).", "rev-vdW-DF2 relaxation (105 atoms): 890 s on 16 vCPUs (AMD EPYC).", "rev-vdW-DF2 single point (105 atoms): 295 s on 16 vCPUs (Intel Xeon).", "vdW-DF2 relaxation (105 atoms): 996 s on 16 vCPUs (AMD EPYC).", "vdW-DF2 single point (105 atoms): 212 s on 16 vCPUs (AMD EPYC)."]}